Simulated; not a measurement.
{"title": "HCl turning OH into H₂O, on amorphous InGaZnO₄ with 6.9 OH per nm², with its Cl going to Zn", "sort": "an anion's removal by an acid", "process": "chemical etching, by neutral molecules or atoms in a vacuum, with no ions, light or solvent", "equation": "*Zn + *OH + HCl(g) → *Zn–Cl + H₂O(g)", "notation": "A star marks an atom that is bound to the rest of the solid, a dot a dangling bond, and (g) one molecule or atom in the gas.", "surface": "amorphous InGaZnO₄ with 6.9 OH per nm².", "molecules": ["HCl, hydrogen chloride"], "series": [{"series": "A molecule parts over two of the surface's atoms (the proton's relay: none; the surface: amorphous InGaZnO₄ with 6.9 OH per nm²; the atoms to which its halves are drawn: Zn and OH)", "what_changes": "the etchant", "here": "HCl"}, {"series": "A molecule parts over two of the surface's atoms (the etchant: HCl; the surface: amorphous InGaZnO₄ with 6.9 OH per nm²; the atoms to which its halves are drawn: Zn and OH)", "what_changes": "the proton's relay", "here": "none"}, {"series": "A molecule parts over two of the surface's atoms (the etchant: HCl; the proton's relay: none; the atoms to which its halves are drawn: a cation and OH)", "what_changes": "the surface and its site", "here": "amorphous InGaZnO₄ with 6.9 OH per nm²; Zn and OH"}], "method": {"slab": "The slab was cut from a glass that the learned potential PET-MAD-S 1.6 quenched from the melt, and that r²SCAN+rVV10 relaxed to zero stress. Its lower part is held, and carries three split water molecules. That potential placed the water, and annealed the slab, and r²SCAN+rVV10 then chose among several forms. For this record DFT relaxed all but the 49 held atoms of the slab's 105 (Ga₁₂In₁₂Zn₁₂H₁₄O₅₅), in a periodic cell of 10.83 by 10.76 Å at 88° (1.16 nm²) that is 27.5 Å high.", "dft": "Plane-wave PAW DFT, with a cutoff of 540 eV (around which the plane waves fade out), the Γ point alone, Gaussian smearing of 0.01 eV and a dipole correction. Each gas is one molecule in a box, at the same cutoff. Structures were converged on r²SCAN+rVV10's own forces, to 0.03 eV/Å unless a doubt says otherwise, by our optimiser, in which a learned potential only chooses the next point. Each energy is then a single point with a search for lower electronic states, magnetic ones included. The values in HSE06-D3(BJ), rev-vdW-DF2, RPBE and ωB97M-V are such single points on r²SCAN+rVV10's structures, and not those methods' own minima or saddles. RPBE has no dispersion term, so can put a state that dispersion binds, as it does a large adsorbed molecule, far too high.", "search": "Paths were searched with the potential PET-MAD (PET-MAD-S 1.6, learned from r²SCAN without spin), with D3(BJ) added. From 10 choices of reacting atoms it relaxed 179 poses with the bonds half made, tried to climb from 26 of them to saddles, and drove the bonds from 16 other starts, and found 20 paths, repeats included. The choices were of these sorts: over two bonded atoms; over two atoms that aren't bonded. 6 of the lowest paths were then tried in DFT. The record gives one that runs downhill from the gas if there is one, and otherwise the lowest, preferring those without side reactions. A lower path, or another reaction altogether, may exist. Any barrier between the gas and the path's start wasn't searched for in DFT. Beside those counts, a second search from 40 new starts, with another learned potential, offered DFT two further paths. The lowest product was also sought by a second search, from new starts.", "warnings": "The optimiser's points go through the program's interface for dynamics, which can warn of a trajectory's energy whenever the search jumps to an unrelated structure. A real change of electronic state at a given structure shows against its single point, and is then listed as a doubt."}, "known_errors": ["This sort of step hasn't been checked against measurements. Where 17 saddles from the same search were set against experiments, mostly for small molecules on silicon and metals, r²SCAN+rVV10's energy from the gas was off by 0.38 eV on average (70% of their mean size), and too low in 16.", "In a random 44 steps with a whole barrier, a harder search from another seed moved that by a mean 0.04 eV (3%), and lowered no highest saddle by over 0.05 eV, but in two it found only a barrier 0.3 or 0.5 eV (5 or 48%) higher. Of eight with a partial or stray path, it lowered one by 1.05 eV (75% of those barriers' mean). Of 11 with no barrier, it gave a saddle in one. ", "Energies are electronic ones, extrapolated to no smearing, with no zero-point, thermal or entropy terms and no spin–orbit coupling. They hold for this slab and coverage, and the slab's size wasn't varied for this case."], "doubts": ["This is one patch of 1.2 nm² of one glass, whose sites differ from each other and from other patches'.", "Some of these results are doubtful; see the notes after them."], "reacting_bonds": {"mechanism_searched": "The molecule's Cl goes to Zn. Its H goes to OH, which leaves as H₂O.", "site_and_mechanism": "over two atoms that aren't bonded", "bonds_to_form": ["Zn62–Cl106", "O100–H107"], "bonds_to_break": ["Cl106–H107"], "bonds_free_to_break_or_stay": ["O100–In63", "O100–Zn75"]}, "outcome": "No saddle was found, and the barrier is unknown. The atoms were dragged into the product's bonding, and fell out of it when they were let go. The path ends -0.02 eV from the products apart, with a force of 0.9 eV/Å, so it may rise well above them.", "values": [{"quantity": "barrier", "definition": "No saddle was found, in r²SCAN+rVV10. The other methods didn't test that.", "eV": null}, {"quantity": "reaction energy", "definition": "The energy of the products apart less that of the reactants apart. It's negative where the step releases energy. The surface after was relaxed from this path's end, and may not be in its lowest form.", "eV": null, "withheld_because": ["The surface after the step isn't the equation's product, since Zn62–Cl106 parted again as it relaxed."]}, {"quantity": "reaction energy to the lowest product found", "definition": "The same equation's energy, to the lowest product of a separate search over sites and conformers, which a learned potential proposed and DFT relaxed. No path to that product was calculated. This case's series take this value. Its route or site: over two bonded atoms. In it Zn62 is bonded to O74, O71, O80 and Cl106; Zn73 is bonded to O69, O80, O67 and Cl106; Cl106 is bonded to Zn62 and Zn73.", "eV": {"r²SCAN+rVV10": -0.83, "HSE06-D3(BJ)": -0.92, "rev-vdW-DF2": -0.77, "RPBE": -0.71, "ωB97M-V": -0.83}, "agreement": "The slab's 4 methods with dispersion agree on the sign, and span 0.15 eV, or 18% of r²SCAN+rVV10's value. RPBE, without dispersion, has the same sign as r²SCAN+rVV10."}], "states": {"about": "All of these are r²SCAN+rVV10's, unless a key names another method. An atom's number is its place in the cell, and a bonded neighbour is any atom within about 1.3 times the sum of the covalent radii, which at a saddle can be a mere contact. Energies count from the surface before the step, with any arriving gas far away. Stiff vibrations are the harmonic ones above 1300 cm⁻¹, of the atoms around the reacting bonds alone. A slab's gap and edges are those of the whole thin slab at its k-points, surface states and underside included, so they aren't the material's own. Where a molecule has no bound empty level, its LUMO is a state of its box. The dipole is the whole cell's, and is positive where its positive end is on top.", "in_order": [{"state": "the surface before the step", "is": "a minimum", "lengths_Å": {"O100–In63": 2.1, "O100–Zn75": 2.16}, "stiff_vibrations_per_cm": [3725], "bonded_neighbours_Å": {"Zn62": "O74 1.89, O71 1.94, O94 1.96, O80 2.12", "In63": "O68 2.05, O100 2.10, O82 2.11, O76 2.21, O72 2.23", "Zn75": "O68 1.94, O61 1.98, O80 2.06, O100 2.16, O49 2.19", "O100": "H101 0.97, In63 2.10, Zn75 2.16"}, "bader_charges_e": {"Zn62": 1.31, "In63": 1.98, "Zn75": 1.35, "O100": -1.25}, "gap_eV": {"r²SCAN+rVV10": 1.91, "HSE06-D3(BJ)": 3.06}, "band_edges_from_the_vacuum_eV": {"r²SCAN+rVV10": {"highest_filled": -5.87, "lowest_empty": -3.96}, "HSE06-D3(BJ)": {"highest_filled": -6.7, "lowest_empty": -3.64}}, "dipole_e_Å": -0.32}, {"state": "the arriving gas", "is": "a molecule of HCl", "lengths_Å": {"Cl106–H107": 1.28}, "stiff_vibrations_per_cm": [2974], "bonded_neighbours_Å": {"Cl106": "H107 1.28", "H107": "Cl106 1.28"}, "bader_charges_e": {"Cl106": -0.29, "H107": 0.29}, "homo_lumo_gap_eV": {"r²SCAN+rVV10": 7.77, "HSE06-D3(BJ)": 8.29}}, {"state": "the path's start", "is": "a minimum", "energy_eV": -1.65, "lengths_Å": {"Zn62–Cl106": 5.17, "O100–H107": 0.98, "Cl106–H107": 2.07, "O100–In63": 3.73, "O100–Zn75": 2.2}, "stiff_vibrations_per_cm": [1644, 3373, 3459], "bonded_neighbours_Å": {"Zn62": "O74 1.86, O71 1.93, O94 1.95, O80 2.14", "In63": "O68 2.03, O82 2.09, O76 2.16, O72 2.22, Cl106 2.46", "Zn75": "O68 1.90, O61 1.99, O80 2.04, O49 2.16, O100 2.20", "O100": "H107 0.98, H101 0.98, Zn75 2.20", "Cl106": "In63 2.46", "H107": "O100 0.98"}, "bader_charges_e": {"Zn62": 1.32, "In63": 1.92, "Zn75": 1.36, "O100": -1.26, "Cl106": -0.67, "H107": 0.61, "sum over the atoms from the gas": -0.06}, "gap_eV": {"r²SCAN+rVV10": 2.21, "HSE06-D3(BJ)": 3.35}, "dipole_e_Å": -0.59, "other_bonds_since_the_reactants": "In63–Cl106 formed, and Ga51–O68 parted"}, {"state": "the path's end", "is": "no minimum, but the point to which the atoms were dragged", "energy_eV": -0.91, "lengths_Å": {"Zn62–Cl106": 2.62, "O100–H107": 0.96, "Cl106–H107": 2.52, "O100–In63": 3.98, "O100–Zn75": 2.41}, "other_bonds_since_the_reactants": "In63–Cl106 formed, and Ga51–O68 parted"}, {"state": "the surface after the step", "is": "a minimum", "lengths_Å": {"Zn62–Cl106": 3.65}, "bonded_neighbours_Å": {"Zn62": "O74 1.87, O94 1.91, O71 1.96, O80 2.19", "In63": "O68 2.05, O82 2.11, O76 2.18, O72 2.21, Cl106 2.42", "Zn75": "O68 1.90, O61 1.96, O80 2.01, O49 2.07", "Cl106": "In63 2.42"}, "bader_charges_e": {"Zn62": 1.32, "In63": 1.93, "Zn75": 1.33, "Cl106": -0.66}, "gap_eV": {"r²SCAN+rVV10": 2.19, "HSE06-D3(BJ)": 3.32}, "band_edges_from_the_vacuum_eV": {"r²SCAN+rVV10": {"highest_filled": -6.48, "lowest_empty": -4.29}, "HSE06-D3(BJ)": {"highest_filled": -7.29, "lowest_empty": -3.97}}, "dipole_e_Å": -0.55, "other_bonds_since_the_reactants": "In63–Cl106 formed"}, {"state": "the leaving gas", "is": "a molecule of H₂O", "lengths_Å": {"O100–H107": 0.96}, "stiff_vibrations_per_cm": [1642, 3812, 3914], "bonded_neighbours_Å": {"O100": "H101 0.96, H107 0.96", "H107": "O100 0.96"}, "bader_charges_e": {"O100": -1.13, "H107": 0.57}, "homo_lumo_gap_eV": {"r²SCAN+rVV10": 7.22, "HSE06-D3(BJ)": 7.97}}]}, "structures": {"about": "Positions in Å of the reacting groups and the atoms that hold them, with the vacuum along +z. The minima and saddles are r²SCAN+rVV10's. The slab is periodic in its plane, so two bonded atoms may be printed a cell apart.", "the path's start": "O49 13.40 -0.57 13.37; O61 13.33 -2.18 15.63; Zn62 9.05 0.32 15.75; In63 12.62 2.85 16.24; O68 12.33 1.33 14.92; O71 7.26 0.04 15.08; O72 11.84 4.09 14.57; O74 9.57 2.08 15.45; Zn75 12.27 -0.55 15.21; O76 14.62 3.64 16.22; O80 10.35 -1.11 14.81; O82 11.69 4.48 17.15; O94 9.20 -0.87 17.29; O100 11.82 -0.63 17.36; H101 10.87 -0.62 17.63; Cl106 13.22 1.84 18.40; H107 12.26 0.10 17.84", "the surface after the step": "O49 13.52 -0.61 13.32; O61 13.37 -2.05 15.72; Zn62 9.16 0.35 15.83; In63 12.44 2.69 16.12; O68 12.42 1.33 14.59; O71 7.39 0.06 15.04; O72 11.80 4.08 14.53; O74 9.68 2.11 15.43; Zn75 12.35 -0.51 15.03; O76 14.53 3.30 16.28; O80 10.45 -1.12 14.83; O82 11.80 4.41 17.16; O94 9.26 -0.87 17.29; Cl106 12.29 0.83 17.66"}, "notes_on_the_results": {"doubts": ["The path's start is a minimum at -1.65 eV in r²SCAN+rVV10, in which Cl106–H107 parted already. No saddle was located for that, and the path covers only the way on from there.", "Another proposed path, which might be lower, came to nothing in DFT. A fragment took another site first."]}, "run_times": ["search for the step's paths with the learned potential PET-MAD and D3(BJ) (107 atoms): 3,140 s on 16 vCPUs (AMD EPYC).", "starts for a second search with the learned potential PET-MAD and D3(BJ) (107 atoms): 268 s on 8 vCPUs (Intel Xeon).", "searches for saddles and their ends with a learned potential, and not DFT (107 atoms): 53 s on one shared H100.", "single points on a second search's paths with the learned potential PET-MAD and D3(BJ) (107 atoms): 284 s on 4 vCPUs (AMD EPYC).", "r²SCAN+rVV10 relaxation, with the learned potential PET-MAD choosing the steps, 7 runs (104 to 105 atoms): 39 to 122 s each on 16 vCPUs (AMD EPYC, Intel Xeon).", "r²SCAN+rVV10 single point, with a search for lower electronic states, 9 runs (104 to 107 atoms): 52 to 282 s each on 16 vCPUs (AMD EPYC, Intel Xeon).", "r²SCAN+rVV10 relaxation of a molecule in the DFT code, with the learned potential PET-MAD choosing the steps, 2 runs (2 to 3 atoms): 11 to 36 s each on 8 vCPUs (AMD EPYC, Intel Xeon).", "r²SCAN+rVV10 single point of a molecule in the DFT code, with a search for lower electronic states, 2 runs (2 to 3 atoms): 15 to 25 s each on 8 vCPUs (AMD EPYC).", "r²SCAN+rVV10 search for saddles and their ends in the DFT code, with the learned potential PET-MAD choosing the steps (107 atoms): 2,742 s on 16 vCPUs (AMD EPYC).", "search for the lowest product with the learned potential PET-MAD and D3(BJ) (107 atoms): 573 s on 16 vCPUs (AMD EPYC).", "first guesses at the step's saddles with the learned potential PET-MAD and D3(BJ) (107 atoms): 255 s on 16 vCPUs (Intel Xeon).", "relaxations with a learned potential, and not DFT (104 atoms): 13 s on one shared H100.", "checks of the proposed structures with the learned potential PET-MAD and D3(BJ) (107 atoms): 41 s on 8 vCPUs (AMD EPYC).", "relaxations with the learned potential PET-MAD and D3(BJ) (104 atoms): 93 s on 8 vCPUs (AMD EPYC).", "rev-vdW-DF2 single point, with a search for lower electronic states, 2 runs (104 to 105 atoms): 46 to 59 s each on 16 vCPUs (AMD EPYC).", "RPBE single point, with a search for lower electronic states, 2 runs (104 to 105 atoms): 43 to 44 s each on 16 vCPUs (AMD EPYC).", "HSE06-D3(BJ) single point, with a search for lower electronic states, 2 runs (104 to 105 atoms): 13 to 18 s each on one H200.", "ωB97M-V single point, with a search for lower electronic states, 2 runs (104 to 105 atoms): 21 to 23 s each on one H200.", "rev-vdW-DF2 single point of a molecule in the DFT code, with a search for lower electronic states, 2 runs (2 to 3 atoms): 12 to 24 s each on 8 vCPUs (AMD EPYC).", "RPBE single point of a molecule in the DFT code, with a search for lower electronic states, 2 runs (2 to 3 atoms): 6 to 15 s each on 8 vCPUs (AMD EPYC).", "HSE06-D3(BJ) single point of a molecule in the DFT code, with a search for lower electronic states, 2 runs (2 to 3 atoms): 14 to 25 s each on 8 vCPUs (AMD EPYC).", "ωB97M-V single point of a molecule in the DFT code, with a search for lower electronic states, 2 runs (2 to 3 atoms): 33 to 69 s each on 8 vCPUs (AMD EPYC, Intel Xeon).", "rev-vdW-DF2 single points on 2 structures in the DFT code, with a search for lower electronic states (107 atoms): 163 s on 16 vCPUs (Intel Xeon).", "RPBE single points on 2 structures in the DFT code, with a search for lower electronic states (107 atoms): 77 s on 16 vCPUs (AMD EPYC).", "HSE06-D3(BJ) single points on 2 structures in the DFT code, with a search for lower electronic states (107 atoms): 32 s on one H200.", "ωB97M-V single points on 2 structures in the DFT code, with a search for lower electronic states (107 atoms): 49 s on one H200.", "r²SCAN+rVV10 force constants by finite differences in the DFT code, 3 runs (104 to 107 atoms): 792 to 1,995 s each on 16 vCPUs (AMD EPYC, Intel Xeon).", "r²SCAN+rVV10 force constants by finite differences in the DFT code, 2 runs (2 to 3 atoms): 27 to 69 s each on 8 vCPUs (AMD EPYC)."]}